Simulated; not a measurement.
{"formula": "Ge4Te3Se", "space_group": "R3m", "property": "large polarons", "method": {"name": "r²SCAN+rVV10, by Fröhlich's model and Feynman's solution of it, from the band masses, the Born charges and the vibrations at Γ, with the response to a field in r²SCAN", "program": "dft", "known_error": "In our tests on six simple semiconductors and halides, the electrons' coupling lay within 20% of the value that follows from measurements in five (listed by Devreese, arXiv:cond-mat/0004497) and was half of it in CuCl (whose measured phonon we took from memory), and holes, edges of d or f bands and compounds of Pb, Bi or Po weren't tested."}, "notes": ["Spin–orbit coupling is left out. Where the edge is made of the p, d or f levels of Te or Se, it can change a mass severalfold, and the other values change with the mass.", "Masses are in electron masses, at the polar phonons' energy from each band edge, and α is the Fröhlich coupling. The model leaves out short-range forces, which can trap a carrier whatever its α.", "Here k is in the reciprocal vectors of the cell that is given.", "The remaining notes are on the crystal's structure and ground state.", "The ground state's two gaps alone don't show whether spin–orbit coupling has inverted the bands."], "caution": "Some of these results are doubtful; see the notes after them.", "values": {"electron_frohlich_coupling": 0.268, "electron_polaron_binding_meV": 4.9, "electron_polaron_mass_m_e": 0.31, "hole_frohlich_coupling": null, "hole_polaron_binding_meV": null, "hole_polaron_mass_m_e": null, "mean_longitudinal_polar_phonon_meV": 18}, "structure": {"cell": {"a": 8.236, "c": 10.785}, "sites": [["Ge", "3a", 0, 0, 0], ["Ge", "9b", 0.1575, 0.8425, 0.3335], ["Te", "9b", 0.1664, 0.8336, 0.802], ["Se", "3a", 0, 0, 0.4559]], "relaxed_in": "r²SCAN+rVV10", "starting_structure": "an ordered model of a disordered alloy, made by putting other elements into a structure from the Materials Project or the Crystallography Open Database and relaxing it with the learned potential PET-OMat"}, "ground_state": {"method": "r²SCAN+rVV10", "program": "dft", "energy_above_hull_meV_per_atom": 47, "magnetic_order": "none"}, "notes_on_the_results": {"notes": ["ε∞ is 36.11 and ε₀ is 92.5, and 1/ε∞ − 1/ε₀, as a mean over directions, is 0.0163. The longitudinal polar modes that screen most lie between 14 and 22 meV.", "Electrons, at a point near k = (0, 0.91, 0.51): the conductivity mass is 0.29, and α uses ⟨√m⟩² = 0.35. Summed over the polar modes, α is 0.27, and with a mean phonon of 18 meV the length √(ħ/2mω) is 24.2 Å. The polaron is bound by 4.9 meV, and its mass is 0.31. With the band's anisotropy, the coupling is taken to add to the polaron's mass as α = 0.33 would in a round band. By direction and band, the masses run from about 0.15 to 1.1 or more, so one mass stands for them only roughly.", "Holes, at the zone-boundary point k = (0, 0, 1.5): the conductivity mass is 0.087, and α uses ⟨√m⟩² = 0.093. Summed over the polar modes, α is 0.14, and with a mean phonon of 18 meV the length √(ħ/2mω) is 47.3 Å. The polaron is bound by 2.5 meV, and its mass is 0.090. None of these numbers for the holes counts as a value, since in r²SCAN+rVV10 another valley at a point near k = (0, 0.32, 0.8), or a flat stretch of the band, lies within 0.05 eV of their edge, and the model leaves that out.", "With so narrow a calculated gap, ε∞ and a light band's mass can be far off, and the polarons' values with them.", "Spin–orbit coupling may invert the bands, and these values, which leave it out, could then be far off.", "The remaining notes are on the crystal's structure and ground state.", "In r²SCAN+rVV10, a gap as narrow as this crystal's is often half the real one, or less."]}, "run_times": {"this_property": ["r²SCAN+rVV10 finite-difference Γ-point phonons with their ground state (8 atoms, 196 k-points): 9.5 min on 4 vCPUs (Intel Xeon Platinum 8375C).", "r²SCAN DFPT permittivity and Born charges with their ground state (8 atoms, 196 k-points, 2,000-point k-mesh for the density and further k-points of its own for the field's response): 3.4 min on 16 vCPUs (AMD EPYC).", "r²SCAN+rVV10 single point with band energies (8 atoms, 108 k-points, bands at 197 k-points): 13 s on 16 vCPUs (Intel Xeon).", "r²SCAN+rVV10 single point with band energies, 3 runs (8 atoms, 108 k-points): from 9 s (bands at 1 k-point) to 19 s (bands at 56 k-points) on 4 vCPUs (AMD EPYC), summing to 39 s.", "Together these used 98 vCPU-minutes."]}}